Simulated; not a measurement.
{"formula": "Hf6NiSb2", "space_group": "P-62m", "property": "vacancy", "of": {"defect": "Ni vacancy", "charge": 0}, "method": {"name": "r²SCAN supercell, relaxed in a fixed cell", "program": "dft", "known_error": "In 25 pure metals the vacancy's energy was 0.3 eV from the measured one on average and up to 1.1 eV off; no alloy or metallic compound was checked, and of magnetic compounds only two oxides, whose O vacancies were 0.3 and 0.9 eV too high."}, "notes": ["It is in a supercell of 54 atoms that repeats every 10.5 Å.", "In the compound the chemical potential of Ni is at most its element's, and wherever it is lower, the vacancy costs less by as much.", "The values leave out spin–orbit coupling."], "structure": {"cell": {"a": 7.676, "c": 3.614}, "sites": [["Hf", "3f", 0.3988, 0, 0], ["Hf", "3g", 0.7604, 0, 0.5], ["Ni", "1a", 0, 0, 0], ["Sb", "2d", "1/3", "2/3", 0.5]], "relaxed_in": "r²SCAN", "starting_structure": "a calculated one from the Materials Project"}, "values": {"formation_energy_with_its_atom_put_in_its_element_eV": 2.19, "the_same_with_no_atom_moved_eV": 2.46, "element_as": "ferromagnetic fcc Ni (space group Fm-3m)", "change_of_net_moment_muB": 0.0}, "ground_state": {"method": "r²SCAN", "program": "dft", "energy_above_hull_meV_per_atom": 0, "magnetic_order": "none"}, "notes_on_the_results": {"notes": ["Relaxing moves the nearest atoms: 9 Hf by between 0.12 Å inwards and 0.08 Å outwards.", "A learned potential (PET-OMat) gave DFT its first guess, and found no other low minimum by pushing the atoms around this vacancy."]}, "run_times": {"this_property": ["The learned potential PET-OMat, relaxations of a supercell with a vacancy (53 atoms, 1 defect position): 42 s on 16 vCPUs (AMD EPYC).", "r²SCAN relaxation in a fixed cell, 2 runs (3×3×3 k-mesh): 45 s (54 atoms, 4 steps) and 92 s (53 atoms, 6 steps) on 16 vCPUs (AMD EPYC).", "r²SCAN single point, 5 runs: from 47 s (53 atoms, 3×3×3 k-mesh) to 3.2 min (53 atoms, 175 k-points) on 16 vCPUs (AMD EPYC), summing to 9.6 min.", "r²SCAN single point (9 atoms, 162 k-points): 19 s on 4 vCPUs (AMD EPYC).", "Together these used 3.4 vCPU-hours.", "Its runs, timed or not, include those on the perfect crystal, but not any shared ones behind its element's energy."]}}